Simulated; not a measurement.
{"formula": "Sr2Pb2HoCu3O8", "space_group": "P2_1/c", "property": "effective masses", "method": {"name": "r²SCAN without spin–orbit coupling or phonons, as the bare bands' conductivity masses, averaged over each edge's carriers at 300 K", "program": "Our DFT code and BoltzTraP2 26.3.1", "known_error": "We have no test on magnets, whose masses depend strongly on the functional."}, "notes": ["A carrier's mass is the harmonic mean over directions.", "The distance to the next band is the least at one k-point, among the states within 0.1 eV of the edge.", "Spin–orbit coupling on its heavy atoms can change the masses markedly.", "Real 4f levels, which are left out, can lie within the gap, and then take the place of a band edge.", "The moments are held in their order, which a real crystal may have lost at 300 K. Another order, even of nearly the same energy, can halve or double a heavy mass.", "Values are capped at 50 mₑ. A heavier mass is only rough, and the interpolation's noise can make it far too light.", "Coordinates of k are in the reciprocal axes of the conventional cell.", "The remaining notes are on the crystal's structure and ground state.", "Ho is calculated as trivalent, with its 4f electrons held in the core, so their moment and levels are left out. Its PAW file is pslibrary's, regenerated with an added f projector that was set by agreement with VASP.", "r²SCAN binds monovalent Cu in oxides too weakly against divalent Cu and the metal, by about 0.1 eV for each Cu atom in our test against measurement. So it makes Cu₂O unstable against CuO and Cu, though the real one is stable.", "The ground state's values with spin–orbit coupling are our DFT code's without it, plus the changes that VASP finds in r²SCAN, since our DFT code can't add it with our PAW files that hold 4f electrons in the core.", "r²SCAN can choose the wrong magnetic order, or give one to a crystal that really has none."], "caution": "Some of these results are doubtful; see the notes after them.", "values": {"electron_mass_mₑ": 0.94, "electron_masses_by_direction_mₑ": {"along b": 0.71, "along c": 0.72, "along a": 2.6}, "electron_density_of_states_mass_mₑ": 1.5, "effective_density_of_conduction_states_at_300_K_per_cm3": 4.6e+19, "conduction_bottom_at": "zone-boundary point k = (0.5, 0.5, −0.5)", "distance_to_the_next_conduction_band_of_its_spin_eV": 0.0, "hole_mass_mₑ": 0.61, "hole_masses_by_direction_mₑ": {"along b": 0.37, "along c": 0.47, "along a": "over 50"}, "hole_density_of_states_mass_mₑ": 2.2, "effective_density_of_valence_states_at_300_K_per_cm3": 8.3e+19, "valence_top_at": "near k = (0.47, 0.49, 0)", "distance_to_the_next_valence_band_of_its_spin_eV": 0.0}, "structure": {"cell": {"a": 15.704, "b": 5.412, "c": 5.372, "beta": 90.47}, "sites": [["Sr", "4e", 0.2196, 0.001, 0.0063], ["Pb", "4e", 0.3876, 0.0056, 0.4957], ["Ho", "2a", 0, 0, 0], ["Cu", "2b", 0.5, 0, 0], ["Cu", "4e", 0.1023, 0.5004, 0.0026], ["O", "4e", 0.0903, 0.7501, 0.2522], ["O", "4e", 0.092, 0.25, 0.2522], ["O", "4e", 0.2498, 0.5083, 0.0063], ["O", "4e", 0.3856, 0.0678, 0.0511]], "relaxed_in": "r²SCAN", "starting_structure": "a calculated one from the Open Quantum Materials Database"}, "ground_state": {"method": "r²SCAN", "program": "our DFT code", "energy_above_hull_meV_per_atom": 7, "magnetic_order_without_4f_moments": "antiferromagnetic"}, "notes_on_the_results": {"notes": ["Two bands of one spin meet at the conduction bottom, to within 5 meV.", "Holes, whose edge lies at a point near k = (0.47, 0.49, 0): 0.37 mₑ along b, 0.47 along c and over 130 along a, with a harmonic mean of 0.61. Their density-of-states mass, with all bands and valleys, is 2.22 mₑ. At the edge's own wavevector, the next band of its spin lies 0.02 eV lower. Among the states within 0.1 eV of the edge, that vertical distance falls to zero.", "HSE06 puts the valence top at zone-boundary point k = (0, 0.5, 0.5), so the holes' masses may differ from these.", "The gap of these bands, 0.51 eV, is well under HSE06's, 2.42, but HSE06 can overstate the gaps of such compounds, so either may be the nearer.", "The remaining notes are on the crystal's structure and ground state.", "The ground state's band edges weren't searched for again with spin–orbit coupling, so its gap with that may be too wide.", "Without a U, the gap in r²SCAN of a compound with moments on an open d shell can be several times too narrow."]}, "run_times": {"this_property": ["Our DFT code, r²SCAN single point with band energies, 7 runs (32 atoms, 100 k-points, spin-polarised): from 65 s (bands at 1 k-point) to 6.8 min (bands at 320 k-points) on 16 vCPUs (AMD EPYC), summing to 32 min.", "BoltzTraP2, band interpolation and Boltzmann transport (32 atoms, 12 bands, 748 irreducible k-points): 27 s on 4 vCPUs (AMD EPYC).", "Together these used 8.5 vCPU-hours."]}}